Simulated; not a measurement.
{"formula": "CaCu2In5", "space_group": "Immm", "property": "plasma frequency and Fermi velocity", "method": {"name": "r²SCAN", "program": "The DFT code and BoltzTraP2 26.3.1", "known_error": "In our tests on 28 metals, its plasma frequencies missed the measured ones by 13% in the median and were mostly too high, most of all in the magnets Fe and FeSn, at 1.7 and 2.6 times the measured."}, "notes": ["BoltzTraP2 interpolated the bands from 1408 irreducible k-points. The sums over the Fermi surface are at 300 K, without spin–orbit coupling. The plasma frequency is Drude's, unscreened. All electrons are taken to have one mean free path λ, which isn't calculated. Correlations that make electrons heavier are left out."], "values": {"plasma_frequency_eV": 5.08, "rms_fermi_velocity_1e5_m_per_s": 9.21, "resistivity_times_mean_free_path_1e-16_ohm_m2": 18.3, "lowest_plasma_frequency_eV": 4.41, "highest_plasma_frequency_eV": 5.98, "resistivity_times_mean_free_path_along_best_axis_1e-16_ohm_m2": 13.6, "resistivity_times_mean_free_path_along_worst_axis_1e-16_ohm_m2": 22.8}, "structure": {"cell": {"a": 4.312, "b": 7.805, "c": 10.598}, "sites": [["Ca", "2a", 0, 0, 0], ["Cu", "4j", 0.5, 0, 0.252], ["In", "2d", 0.5, 0, 0.5], ["In", "8l", 0, 0.1975, 0.3486]], "relaxed_in": "r²SCAN", "starting_structure": "a calculated one from the Open Quantum Materials Database"}, "ground_state": {"method": "r²SCAN", "program": "dft", "energy_above_hull_meV_per_atom": 63, "magnetic_order": "none"}, "notes_on_the_results": {"notes": ["The plasma frequency is 5.98 eV along a, 4.72 along c and 4.41 along b, with a root mean square of 5.08. On their own k-mesh, these sums have 0.26 states per eV and atom at the Fermi level.", "The resistivity times λ is 13.6 × 10⁻¹⁶ Ω m² along a, 21.6 along c and 22.8 along b, with a harmonic mean of 18.3."]}, "run_times": {"this_property": ["r²SCAN single point with band energies (8 atoms, 288 k-points, bands at 78 k-points): 24 s on 4 vCPUs (AMD EPYC).", "r²SCAN single point with band energies, 6 runs (8 atoms, 288 k-points): from 11 s (bands at 200 k-points) to 44 s (bands at 320 k-points) on 16 vCPUs (AMD EPYC), summing to 2.4 min.", "BoltzTraP2, band interpolation and Boltzmann transport, 4 runs (8 atoms, 5 bands): from 6 s (200 irreducible k-points) to 14 s (1,408 irreducible k-points) on 4 vCPUs (AMD EPYC), summing to 36 s.", "Together these used 43 vCPU-minutes."]}}